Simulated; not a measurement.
{"material": "amorphous Hf₀.₉Si₀.₁O₂ on InAs", "family": "amorphous insulators on silicon, germanium and other cubic channels", "design": {"channel": "InAs", "host": "Hf", "guest": "Si", "share": 0.1, "nitrogen": 0}, "what": "one periodic stack of amorphous Hf₀.₉Si₀.₁O₂ and InAs(001), with two interfaces", "formula": "Hf45In48As40O112Si5", "method": "A stack is periodic, with two abrupt interfaces on InAs(001), and has no native oxide, interlayer, hydrogen or fixed charge. Both of the channel's faces end in In. The insulator has just enough extra anions to take the electrons of the faces' cut bonds. The insulator was melted and quenched between the faces by the learned potential PET-MAD, with every mass set to 25 u, under restraints that keep the channel whole, its back bonds free of anions, the anions apart and the film unpolarised. Then r²SCAN relaxed it for up to about eight steps at one k-point, with the channel's inner planes held, and lined up the two sides by the potentials at their atoms. The insulator's edges are medians over 6 cells of the glass alone, which PET-MAD quenched and r²SCAN relaxed. They are from PBE0 with 1/ε∞ of exact exchange, in one snapshot of PET-MAD's zero-point and 300 K vibrations. The channel's edges are HSE06's at r²SCAN's lattice, with the valence edge raised as spin–orbit coupling raises r²SCAN's. The code is our DFT code, but for the channel's lattice and spin–orbit shift and the glass's ε∞, which are VASP's.", "check_against_measurements": {"summary": "This method failed its check, against internal photoemission from one group on 12 channels and photoemission from seven groups on silicon. Between channels, a change in the insulator's conduction edge over the channel's valence edge was 0.68 eV off (root mean square), where 0.5 was allowed and predicting no change gives 0.70. A change of insulator was 0.69 eV off for electrons, against 0.64, and 0.87 for holes, against 0.92. Without silica, both were about twice as far off as predicting no change. Against internal photoemission, the conduction edges of insulators other than silica lay 0.5 eV too low on silicon, on average, and 0.5 eV too high on germanium. Barriers for holes were 0.7 eV too high on average, and Al₂O₃'s and HfO₂'s on silicon 0.9 to 2.3 eV too high. Nine of the alloy channels weren't compared, SiGe among them. The channel's gap, which the barrier for electrons subtracts, is unchecked, as are the density, the permittivity and the bonds.", "properties": {}}, "caveats": ["The potential feels no long-range field, and it sets where the ions near the interface end up, and so the interface's dipole. Melting eight pairs again in r²SCAN moved their mean barriers by up to 0.7 eV, and the standard errors leave that out.", "A stack has a gap if r²SCAN gives it over 0.3 eV at its one k-point. The others are averaged in, and the mean is unsound if they are the majority.", "By our own rule, a cell is partly crystallised if its cations' strongest Bragg peak is over half a perfect crystal's. Glassy ones have 0.15 to 0.4 of it, and some lie between.", "The hybrid's gaps of these glasses can miss those of real films by about 2 eV either way. Silica's is 9.9 eV against a measured 8.9 (Afanas'ev and Stesmans, 2000)."], "this_stack": {"electron_barrier_ev": 3.778, "hole_barrier_ev": 2.465, "r2scan_gap_at_one_k_point_ev": 1.202}, "mean_of_all_stacks": {"electron_barrier_ev": 3.641, "hole_barrier_ev": 2.602, "percent_with_a_gap": 100.0}, "partly_crystallised": false, "strongest_bragg_peak_of_the_cations": 0.189, "mean_atom_of_the_channel_faces": {"bonds_to_insulator_anions": 2.25, "bonds_to_insulator_cations": 0.188, "bonds_along_the_face": 0.0, "share_with_under_four_bonds": 0.0}, "largest_force_left_ev_angstrom": 0.084, "quench_ps": 13.8, "structure_from_learned_potential": {"lattice_angstrom": [[12.219, 0.0, 0.0], [0.0, 12.219, 0.0], [0.0, 0.0, 31.397]], "sites_fractional": [["In", 0.0195, 0.0037, 0.4897], ["In", 0.233, 0.2262, 0.4653], ["In", 0.0502, 0.539, 0.4862], ["In", 0.2801, 0.7667, 0.4837], ["In", 0.4925, 0.9947, 0.4837], ["In", 0.7242, 0.1924, 0.4998], ["In", 0.5347, 0.5474, 0.499], ["In", 0.7485, 0.7573, 0.4968], ["As", 0.1216, 0.3854, 0.434], ["As", 0.3878, 0.12, 0.4293], ["As", 0.1274, 0.8703, 0.4391], ["As", 0.3985, 0.6311, 0.4376], ["As", 0.6323, 0.3724, 0.4535], ["As", 0.8735, 0.1169, 0.4429], ["As", 0.6329, 0.8744, 0.4401], ["As", 0.8795, 0.6299, 0.4434], ["In", 0.9915, 0.2473, 0.3899], ["In", 0.2469, 0.9951, 0.3878], ["In", 0.9971, 0.7487, 0.3899], ["In", 0.2611, 0.509, 0.3893], ["In", 0.513, 0.2648, 0.391], ["In", 0.7528, 0.0008, 0.3896], ["In", 0.5091, 0.7568, 0.3876], ["In", 0.7546, 0.4968, 0.3949], ["As", 0.125, 0.125, 0.3405], ["As", 0.375, 0.375, 0.3405], ["As", 0.125, 0.625, 0.3405], ["As", 0.375, 0.875, 0.3405], ["As", 0.625, 0.125, 0.3405], ["As", 0.875, 0.375, 0.3405], ["As", 0.625, 0.625, 0.3405], ["As", 0.875, 0.875, 0.3405], ["In", 0.0, 0.0, 0.2919], ["In", 0.25, 0.25, 0.2919], ["In", 0.0, 0.5, 0.2919], ["In", 0.25, 0.75, 0.2919], ["In", 0.5, 0.0, 0.2919], ["In", 0.75, 0.25, 0.2919], ["In", 0.5, 0.5, 0.2919], ["In", 0.75, 0.75, 0.2919], ["As", 0.125, 0.375, 0.2432], ["As", 0.375, 0.125, 0.2432], ["As", 0.125, 0.875, 0.2432], ["As", 0.375, 0.625, 0.2432], ["As", 0.625, 0.375, 0.2432], ["As", 0.875, 0.125, 0.2432], ["As", 0.625, 0.875, 0.2432], ["As", 0.875, 0.625, 0.2432], ["In", 0.0, 0.25, 0.1946], ["In", 0.25, 0.0, 0.1946], ["In", 0.0, 0.75, 0.1946], ["In", 0.25, 0.5, 0.1946], ["In", 0.5, 0.25, 0.1946], ["In", 0.75, 0.0, 0.1946], ["In", 0.5, 0.75, 0.1946], ["In", 0.75, 0.5, 0.1946], ["As", 0.125, 0.125, 0.1459], ["As", 0.375, 0.375, 0.1459], ["As", 0.125, 0.625, 0.1459], ["As", 0.375, 0.875, 0.1459], ["As", 0.625, 0.125, 0.1459], ["As", 0.875, 0.375, 0.1459], ["As", 0.625, 0.625, 0.1459], ["As", 0.875, 0.875, 0.1459], ["In", 0.0047, 0.9919, 0.0996], ["In", 0.2576, 0.2459, 0.0968], ["In", 0.0047, 0.4957, 0.0971], ["In", 0.2527, 0.7478, 0.0969], ["In", 0.4932, 0.0028, 0.0961], ["In", 0.7468, 0.2556, 0.0972], ["In", 0.5042, 0.4945, 0.0978], ["In", 0.7573, 0.7473, 0.0974], ["As", 0.1271, 0.3649, 0.0476], ["As", 0.3856, 0.1393, 0.0419], ["As", 0.1312, 0.8793, 0.0466], ["As", 0.3749, 0.616, 0.049], ["As", 0.6271, 0.3787, 0.0465], ["As", 0.8787, 0.1192, 0.0555], ["As", 0.6151, 0.8609, 0.052], ["As", 0.9027, 0.6369, 0.0478], ["In", 0.0019, 0.2302, 0.0033], ["In", 0.2291, 0.0358, 0.0021], ["In", 0.0398, 0.7474, 0.9907], ["In", 0.265, 0.4762, 0.002], ["In", 0.5164, 0.2604, 0.9831], ["In", 0.7225, 0.0185, 0.0171], ["In", 0.5189, 0.716, 0.0002], ["In", 0.7578, 0.5233, 0.0079], ["Hf", 0.6294, 0.9969, 0.5841], ["O", 0.2953, 0.7042, 0.8745], ["Hf", 0.0337, 0.5999, 0.765], ["Hf", 0.0481, 0.8488, 0.8371], ["O", 0.6802, 0.2189, 0.8721], ["Hf", 0.1233, 0.0665, 0.9049], ["O", 0.1887, 0.4489, 0.5663], ["O", 0.3868, 0.504, 0.5298], ["Si", 0.9167, 0.6265, 0.5644], ["Hf", 0.6375, 0.6108, 0.8237], ["O", 0.3705, 0.3736, 0.8828], ["Hf", 0.7172, 0.6421, 0.7207], ["Hf", 0.2973, 0.8178, 0.9246], ["O", 0.9739, 0.9748, 0.5536], ["Hf", 0.4331, 0.6323, 0.7435], ["O", 0.0203, 0.9324, 0.9039], ["O", 0.877, 0.2612, 0.732], ["O", 0.4956, 0.1431, 0.9279], ["O", 0.7633, 0.4558, 0.7027], ["O", 0.9042, 0.2024, 0.6495], ["Hf", 0.3085, 0.8889, 0.5719], ["O", 0.5748, 0.7505, 0.8606], ["O", 0.8758, 0.343, 0.8791], ["O", 0.3176, 0.8284, 0.6334], ["Hf", 0.3491, 0.3693, 0.567], ["O", 0.1181, 0.3774, 0.6528], ["Hf", 0.4777, 0.8373, 0.6485], ["O", 0.3547, 0.9204, 0.5091], ["Hf", 0.6657, 0.0948, 0.9204], ["Hf", 0.6014, 0.8851, 0.7455], ["O", 0.0797, 0.0345, 0.7579], ["O", 0.9108, 0.5234, 0.8101], ["O", 0.51, 0.3725, 0.671], ["O", 0.0043, 0.5327, 0.9038], ["O", 0.1368, 0.9961, 0.8407], ["O", 0.8705, 0.1331, 0.7989], ["O", 0.6032, 0.1461, 0.6216], ["O", 0.875, 0.6568, 0.7388], ["O", 0.477, 0.9361, 0.5949], ["O", 0.7781, 0.0328, 0.6182], ["Si", 0.1747, 0.0492, 0.7952], ["Hf", 0.4281, 0.0696, 0.8788], ["O", 0.1628, 0.7193, 0.9442], ["Hf", 0.7675, 0.4883, 0.6352], ["O", 0.7258, 0.9612, 0.7807], ["O", 0.2089, 0.8583, 0.7185], ["O", 0.787, 0.0165, 0.8749], ["O", 0.1548, 0.8306, 0.5644], ["O", 0.7331, 0.6002, 0.8759], ["Hf", 0.8163, 0.911, 0.6644], ["O", 0.5815, 0.9916, 0.8789], ["Hf", 0.6257, 0.5163, 0.9164], ["Hf", 0.1547, 0.6143, 0.8877], ["Hf", 0.2159, 0.2428, 0.6713], ["O", 0.8204, 0.175, 0.5526], ["Hf", 0.8445, 0.4224, 0.7672], ["O", 0.4742, 0.6244, 0.8074], ["O", 0.601, 0.4521, 0.8526], ["O", 0.1976, 0.6129, 0.623], ["O", 0.5572, 0.5449, 0.7092], ["O", 0.4988, 0.9253, 0.7006], ["O", 0.1679, 0.1802, 0.8019], ["O", 0.4169, 0.7985, 0.9614], ["O", 0.8209, 0.1718, 0.9294], ["O", 0.3679, 0.78, 0.7686], ["O", 0.6317, 0.6122, 0.9731], ["O", 0.2689, 0.1334, 0.8852], ["Hf", 0.8638, 0.8237, 0.7654], ["Hf", 0.2718, 0.2792, 0.8474], ["Hf", 0.8628, 0.9062, 0.9172], ["O", 0.4373, 0.1982, 0.8397], ["Hf", 0.693, 0.7332, 0.5958], ["Si", 0.3705, 0.4515, 0.9229], ["O", 0.5366, 0.6964, 0.6191], ["O", 0.6502, 0.8713, 0.636], ["O", 0.9777, 0.4595, 0.7299], ["O", 0.2856, 0.2585, 0.6118], ["O", 0.2885, 0.3601, 0.7943], ["Hf", 0.0101, 0.1967, 0.7676], ["O", 0.6595, 0.2338, 0.708], ["O", 0.6961, 0.5286, 0.772], ["O", 0.9351, 0.9052, 0.7142], ["O", 0.798, 0.5922, 0.5838], ["Hf", 0.0854, 0.9584, 0.6898], ["O", 0.2918, 0.2616, 0.5257], ["O", 0.6935, 0.8615, 0.5538], ["Hf", 0.011, 0.8379, 0.5939], ["O", 0.0846, 0.2516, 0.7151], ["O", 0.6378, 0.6571, 0.5314], ["O", 0.6072, 0.1445, 0.7933], ["O", 0.0041, 0.6583, 0.6016], ["O", 0.0574, 0.2005, 0.589], ["O", 0.1446, 0.638, 0.7203], ["Hf", 0.5717, 0.3098, 0.6178], ["Hf", 0.0104, 0.4264, 0.8518], ["O", 0.7429, 0.8179, 0.714], ["O", 0.9743, 0.9765, 0.6373], ["O", 0.3602, 0.7341, 0.548], ["O", 0.902, 0.7567, 0.9506], ["O", 0.1362, 0.1218, 0.5045], ["O", 0.1906, 0.8137, 0.8053], ["Hf", 0.6105, 0.3846, 0.7251], ["O", 0.3861, 0.3794, 0.9681], ["Hf", 0.1963, 0.1636, 0.5638], ["O", 0.6053, 0.074, 0.5261], ["Hf", 0.4918, 0.5511, 0.6469], ["Hf", 0.28, 0.6026, 0.562], ["O", 0.1162, 0.5551, 0.827], ["O", 0.9289, 0.4517, 0.6349], ["O", 0.174, 0.0864, 0.6734], ["Hf", 0.9265, 0.1076, 0.5909], ["O", 0.1792, 0.6309, 0.5118], ["Hf", 0.0809, 0.4978, 0.6086], ["O", 0.3226, 0.2846, 0.7151], ["O", 0.4903, 0.3521, 0.7679], ["O", 0.023, 0.72, 0.8755], ["Hf", 0.9691, 0.3389, 0.6824], ["Hf", 0.2173, 0.7188, 0.6723], ["O", 0.9711, 0.3252, 0.8027], ["Hf", 0.5805, 0.2844, 0.8266], ["O", 0.9025, 0.7376, 0.5369], ["O", 0.1046, 0.1273, 0.9675], ["O", 0.8464, 0.8015, 0.6187], ["O", 0.3734, 0.905, 0.8745], ["O", 0.7205, 0.6378, 0.6574], ["O", 0.3896, 0.6816, 0.6829], ["O", 0.7451, 0.9632, 0.9547], ["O", 0.9088, 0.907, 0.8181], ["O", 0.752, 0.0459, 0.7031], ["O", 0.2859, 0.989, 0.7787], ["O", 0.7117, 0.32, 0.7818], ["Hf", 0.8584, 0.1739, 0.8622], ["O", 0.1425, 0.3518, 0.8711], ["O", 0.7319, 0.3237, 0.6307], ["Hf", 0.8025, 0.335, 0.9362], ["O", 0.004, 0.7499, 0.7861], ["O", 0.6099, 0.4827, 0.6109], ["O", 0.8006, 0.5141, 0.9409], ["O", 0.7273, 0.7499, 0.7988], ["O", 0.5739, 0.7252, 0.7387], ["O", 0.795, 0.7979, 0.8812], ["O", 0.3517, 0.4951, 0.7356], ["O", 0.2509, 0.5124, 0.9325], ["O", 0.2327, 0.9614, 0.942], ["O", 0.6383, 0.3665, 0.9427], ["Hf", 0.6827, 0.889, 0.8409], ["Hf", 0.4291, 0.7783, 0.835], ["Hf", 0.744, 0.1669, 0.6583], ["O", 0.4655, 0.5427, 0.921], ["O", 0.098, 0.821, 0.6514], ["Si", 0.2605, 0.8589, 0.7662], ["O", 0.373, 0.4975, 0.6118], ["O", 0.0086, 0.1562, 0.879], ["O", 0.8887, 0.347, 0.9872], ["O", 0.5001, 0.3153, 0.5635], ["Hf", 0.7365, 0.1407, 0.7592], ["O", 0.2523, 0.0329, 0.5868], ["Hf", 0.877, 0.6452, 0.903], ["O", 0.9772, 0.5154, 0.5471], ["O", 0.5318, 0.8893, 0.8038], ["O", 0.6455, 0.144, 0.9838], ["Si", 0.3589, 0.37, 0.7521]]}, "structure_after_r2scan": {"lattice_angstrom": [[12.219, 0.0, 0.0], [0.0, 12.219, 0.0], [0.0, 0.0, 31.397]], "sites_fractional": [["In", 0.01, 0.0027, 0.4886], ["In", 0.225, 0.2246, 0.4634], ["In", 0.0408, 0.5365, 0.4856], ["In", 0.2714, 0.7643, 0.4821], ["In", 0.4819, 0.9937, 0.4828], ["In", 0.7125, 0.1927, 0.499], ["In", 0.5213, 0.5454, 0.4991], ["In", 0.7366, 0.7578, 0.4965], ["As", 0.1153, 0.3852, 0.4329], ["As", 0.382, 0.1208, 0.4282], ["As", 0.1201, 0.8699, 0.4382], ["As", 0.3921, 0.6295, 0.4367], ["As", 0.6251, 0.3725, 0.4533], ["As", 0.8657, 0.1187, 0.4424], ["As", 0.626, 0.8755, 0.4394], ["As", 0.8714, 0.6294, 0.4428], ["In", 0.9879, 0.2448, 0.39], ["In", 0.2434, 0.992, 0.3879], ["In", 0.9931, 0.7454, 0.3899], ["In", 0.258, 0.5062, 0.3895], ["In", 0.5111, 0.2639, 0.3911], ["In", 0.7503, 0.9988, 0.3895], ["In", 0.5061, 0.7545, 0.3877], ["In", 0.7508, 0.4945, 0.395], ["As", 0.125, 0.125, 0.3405], ["As", 0.375, 0.375, 0.3405], ["As", 0.125, 0.625, 0.3405], ["As", 0.375, 0.875, 0.3405], ["As", 0.625, 0.125, 0.3405], ["As", 0.875, 0.375, 0.3405], ["As", 0.625, 0.625, 0.3405], ["As", 0.875, 0.875, 0.3405], ["In", 0.0, 0.0, 0.2919], ["In", 0.25, 0.25, 0.2919], ["In", 0.0, 0.5, 0.2919], ["In", 0.25, 0.75, 0.2919], ["In", 0.5, 0.0, 0.2919], ["In", 0.75, 0.25, 0.2919], ["In", 0.5, 0.5, 0.2919], ["In", 0.75, 0.75, 0.2919], ["As", 0.125, 0.375, 0.2432], ["As", 0.375, 0.125, 0.2432], ["As", 0.125, 0.875, 0.2432], ["As", 0.375, 0.625, 0.2432], ["As", 0.625, 0.375, 0.2432], ["As", 0.875, 0.125, 0.2432], ["As", 0.625, 0.875, 0.2432], ["As", 0.875, 0.625, 0.2432], ["In", 0.0, 0.25, 0.1946], ["In", 0.25, 0.0, 0.1946], ["In", 0.0, 0.75, 0.1946], ["In", 0.25, 0.5, 0.1946], ["In", 0.5, 0.25, 0.1946], ["In", 0.75, 0.0, 0.1946], ["In", 0.5, 0.75, 0.1946], ["In", 0.75, 0.5, 0.1946], ["As", 0.125, 0.125, 0.1459], ["As", 0.375, 0.375, 0.1459], ["As", 0.125, 0.625, 0.1459], ["As", 0.375, 0.875, 0.1459], ["As", 0.625, 0.125, 0.1459], ["As", 0.875, 0.375, 0.1459], ["As", 0.625, 0.625, 0.1459], ["As", 0.875, 0.875, 0.1459], ["In", 0.0013, 0.995, 0.0988], ["In", 0.257, 0.2463, 0.0964], ["In", 0.9995, 0.4997, 0.0965], ["In", 0.25, 0.7499, 0.0961], ["In", 0.4907, 0.0044, 0.0955], ["In", 0.7443, 0.2585, 0.0965], ["In", 0.5016, 0.4958, 0.0968], ["In", 0.7541, 0.7503, 0.0972], ["As", 0.125, 0.3674, 0.0488], ["As", 0.3818, 0.1397, 0.0406], ["As", 0.1269, 0.8806, 0.0454], ["As", 0.3695, 0.6165, 0.0478], ["As", 0.6222, 0.379, 0.0444], ["As", 0.8737, 0.121, 0.0539], ["As", 0.6105, 0.8615, 0.051], ["As", 0.897, 0.641, 0.0466], ["In", 0.0044, 0.2308, 0.0041], ["In", 0.2242, 0.0357, 0.9999], ["In", 0.0316, 0.7515, 0.9887], ["In", 0.2576, 0.4776, 0.0002], ["In", 0.5078, 0.2631, 0.9802], ["In", 0.7151, 0.0216, 0.0157], ["In", 0.5086, 0.7211, 0.9985], ["In", 0.7431, 0.5351, 0.0074], ["Hf", 0.6152, 0.9945, 0.5827], ["O", 0.2821, 0.7032, 0.8723], ["Hf", 0.0164, 0.6003, 0.7626], ["Hf", 0.0314, 0.8488, 0.8355], ["O", 0.6644, 0.2127, 0.8665], ["Hf", 0.1099, 0.0663, 0.9034], ["O", 0.1734, 0.4497, 0.5636], ["O", 0.3703, 0.504, 0.527], ["Si", 0.9025, 0.6249, 0.5626], ["Hf", 0.6274, 0.6077, 0.8224], ["O", 0.3556, 0.3733, 0.8801], ["Hf", 0.7021, 0.6423, 0.7185], ["Hf", 0.2855, 0.8175, 0.9225], ["O", 0.9615, 0.9728, 0.5518], ["Hf", 0.4197, 0.6317, 0.7422], ["O", 0.008, 0.9316, 0.9027], ["O", 0.8622, 0.2589, 0.7295], ["O", 0.4825, 0.1464, 0.9246], ["O", 0.7473, 0.453, 0.6997], ["O", 0.8885, 0.201, 0.6468], ["Hf", 0.2957, 0.8874, 0.57], ["O", 0.5639, 0.7466, 0.8596], ["O", 0.8623, 0.3448, 0.8768], ["O", 0.3031, 0.8269, 0.6312], ["Hf", 0.3349, 0.37, 0.5651], ["O", 0.1028, 0.3735, 0.6501], ["Hf", 0.4626, 0.8356, 0.6471], ["O", 0.3431, 0.919, 0.5064], ["Hf", 0.6515, 0.0962, 0.9184], ["Hf", 0.5861, 0.8856, 0.7435], ["O", 0.0649, 0.0326, 0.7559], ["O", 0.8965, 0.5223, 0.807], ["O", 0.4947, 0.3728, 0.6684], ["O", 0.9912, 0.5322, 0.9017], ["O", 0.1195, 0.9965, 0.8388], ["O", 0.8542, 0.134, 0.7969], ["O", 0.5884, 0.1452, 0.6182], ["O", 0.8609, 0.6574, 0.7358], ["O", 0.4633, 0.9325, 0.5928], ["O", 0.764, 0.0309, 0.6156], ["Si", 0.1592, 0.0481, 0.7934], ["Hf", 0.4149, 0.069, 0.8763], ["O", 0.1514, 0.7197, 0.9419], ["Hf", 0.7529, 0.4861, 0.633], ["O", 0.7113, 0.9612, 0.7784], ["O", 0.1963, 0.857, 0.7167], ["O", 0.7745, 0.017, 0.8737], ["O", 0.1418, 0.8291, 0.5627], ["O", 0.7249, 0.5961, 0.8744], ["Hf", 0.8018, 0.9098, 0.6627], ["O", 0.5686, 0.9912, 0.8767], ["Hf", 0.6149, 0.5142, 0.9147], ["Hf", 0.1416, 0.6139, 0.8854], ["Hf", 0.2002, 0.24, 0.6694], ["O", 0.811, 0.1747, 0.5504], ["Hf", 0.8301, 0.4199, 0.7647], ["O", 0.4654, 0.6232, 0.8048], ["O", 0.589, 0.4512, 0.8507], ["O", 0.182, 0.6111, 0.6215], ["O", 0.5432, 0.5438, 0.7077], ["O", 0.4828, 0.9245, 0.6989], ["O", 0.152, 0.1791, 0.8], ["O", 0.4042, 0.8012, 0.9598], ["O", 0.7998, 0.1792, 0.9271], ["O", 0.3519, 0.7775, 0.768], ["O", 0.6185, 0.6153, 0.9708], ["O", 0.2549, 0.1318, 0.8821], ["Hf", 0.8488, 0.8231, 0.7635], ["Hf", 0.257, 0.2781, 0.8449], ["Hf", 0.85, 0.9066, 0.9157], ["O", 0.4223, 0.1963, 0.8368], ["Hf", 0.6785, 0.7311, 0.595], ["Si", 0.3582, 0.4505, 0.9205], ["O", 0.5219, 0.6952, 0.6177], ["O", 0.6356, 0.8701, 0.6344], ["O", 0.9616, 0.458, 0.7271], ["O", 0.2713, 0.259, 0.6096], ["O", 0.2722, 0.3596, 0.7917], ["Hf", 0.9943, 0.1949, 0.7656], ["O", 0.645, 0.2328, 0.7045], ["O", 0.6848, 0.5291, 0.7698], ["O", 0.9204, 0.9049, 0.7124], ["O", 0.7838, 0.5906, 0.5816], ["Hf", 0.071, 0.9556, 0.6883], ["O", 0.2803, 0.2627, 0.5234], ["O", 0.6801, 0.8593, 0.5523], ["Hf", 0.9975, 0.8354, 0.5924], ["O", 0.0689, 0.2486, 0.7127], ["O", 0.6247, 0.6566, 0.5297], ["O", 0.5877, 0.1438, 0.7877], ["O", 0.9896, 0.6566, 0.5997], ["O", 0.0449, 0.1975, 0.5867], ["O", 0.1279, 0.6377, 0.718], ["Hf", 0.5567, 0.3095, 0.6155], ["Hf", 0.9961, 0.4277, 0.8491], ["O", 0.7279, 0.8172, 0.7121], ["O", 0.9599, 0.9743, 0.6355], ["O", 0.348, 0.7327, 0.5457], ["O", 0.8915, 0.7591, 0.9498], ["O", 0.1264, 0.1216, 0.5017], ["O", 0.1715, 0.8143, 0.8029], ["Hf", 0.5954, 0.3827, 0.7225], ["O", 0.3751, 0.3789, 0.9658], ["Hf", 0.1845, 0.1643, 0.5616], ["O", 0.5954, 0.072, 0.5245], ["Hf", 0.4764, 0.5504, 0.6456], ["Hf", 0.2655, 0.6032, 0.5608], ["O", 0.1016, 0.5562, 0.8247], ["O", 0.9139, 0.4489, 0.6325], ["O", 0.1583, 0.0835, 0.6705], ["Hf", 0.9142, 0.1051, 0.5894], ["O", 0.1676, 0.6319, 0.5092], ["Hf", 0.0663, 0.4953, 0.6068], ["O", 0.3066, 0.2841, 0.7126], ["O", 0.4741, 0.3508, 0.7649], ["O", 0.0094, 0.7202, 0.8741], ["Hf", 0.9543, 0.3367, 0.68], ["Hf", 0.2033, 0.7171, 0.6707], ["O", 0.9572, 0.324, 0.8004], ["Hf", 0.5648, 0.2814, 0.823], ["O", 0.8901, 0.7362, 0.535], ["O", 0.1001, 0.1282, 0.9661], ["O", 0.8321, 0.8, 0.6171], ["O", 0.3617, 0.903, 0.8725], ["O", 0.7062, 0.6364, 0.6552], ["O", 0.375, 0.6803, 0.6811], ["O", 0.7362, 0.9671, 0.9535], ["O", 0.8893, 0.9038, 0.8178], ["O", 0.7364, 0.0443, 0.7002], ["O", 0.2707, 0.9879, 0.7772], ["O", 0.6952, 0.319, 0.7784], ["Hf", 0.8422, 0.1754, 0.8604], ["O", 0.128, 0.3521, 0.868], ["O", 0.7172, 0.3218, 0.6267], ["Hf", 0.8021, 0.3418, 0.9359], ["O", 0.9873, 0.7494, 0.7847], ["O", 0.5949, 0.4829, 0.609], ["O", 0.7915, 0.5183, 0.9418], ["O", 0.7134, 0.7492, 0.7967], ["O", 0.5585, 0.7264, 0.735], ["O", 0.7795, 0.797, 0.881], ["O", 0.3374, 0.4948, 0.7327], ["O", 0.2393, 0.5119, 0.9307], ["O", 0.222, 0.9611, 0.9398], ["O", 0.6331, 0.3663, 0.9412], ["Hf", 0.6717, 0.8882, 0.8392], ["Hf", 0.4189, 0.775, 0.8339], ["Hf", 0.7284, 0.1652, 0.6552], ["O", 0.4549, 0.5399, 0.9185], ["O", 0.0842, 0.8191, 0.6496], ["Si", 0.2456, 0.8577, 0.7649], ["O", 0.3587, 0.5001, 0.6091], ["O", 0.9912, 0.1549, 0.8798], ["O", 0.9003, 0.347, 0.9829], ["O", 0.4871, 0.3192, 0.5609], ["Hf", 0.7208, 0.139, 0.7563], ["O", 0.2442, 0.0338, 0.5827], ["Hf", 0.865, 0.6463, 0.9027], ["O", 0.9625, 0.5137, 0.545], ["O", 0.5198, 0.8848, 0.8023], ["O", 0.629, 0.1403, 0.9826], ["Si", 0.3431, 0.3698, 0.7496]]}, "definitions": "The barrier for holes is the channel's valence edge less the insulator's, and that for electrons is the insulator's conduction edge less the channel's. By our own rule, the glass's valence edge passes over one filled level for every 20 anions, which in oxides usually puts it 0.2 to 0.7 eV under the highest, and with nitrogen can put it further. Its conduction edge passes over up to as many empty levels that are spread over fewer than ten atoms.", "run_times": ["r²SCAN and HSE06 on the channel's crystal in our DFT code (8 atoms): 52 s on 16 vCPUs (AMD EPYC).", "melt, quench and vibrations of the glass with PET-MAD, 6 runs (99 atoms): 1,576 to 2,757 s each on 4 vCPUs (AMD EPYC).", "r²SCAN relaxation of the glass in our DFT code, 6 runs (99 atoms): 158 to 299 s each on 16 vCPUs (AMD EPYC, Intel Xeon).", "levels of the glass in our DFT code, once with HSE06 and twice with dielectric-dependent PBE0, 6 runs (99 atoms): 419 to 753 s each on 16 vCPUs (AMD EPYC, Intel Xeon).", "melt and quench of the insulator on the channel with PET-MAD, 10 runs (250 atoms): 681 to 1,716 s each on 16 vCPUs (AMD EPYC, Intel Xeon).", "r²SCAN relaxation of the stack in our DFT code, 10 runs (250 atoms): 409 to 1,880 s each on 16 vCPUs (AMD EPYC, Intel Xeon)."]}